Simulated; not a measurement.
{"formula": "TiFeGa5", "space_group": "P4/mmm", "property": "orbital make-up of the electronic states", "method": {"name": "r²SCAN, with Löwdin's projections of the states", "program": "our DFT code", "known_error": "In our tests on 61 crystals, our DFT code and VASP agreed within 0.05 eV on a centre and 1 point on a share nine times in ten, but another choice of orbitals often changes a share by 10 to 60% of itself, and typically moves a centre by 0.1 eV, or by 0.3 for an early metal's d and 0.7 for a metal's p."}, "notes": ["Our DFT code projects the states on free atoms' orbitals, made orthogonal by Löwdin's method, and our own script averages over energy, so counts and shares are approximate.", "A shell's centre is the mean energy of the middle 80% of its filled states, over all its element's atoms, and its marks are the means around their 10% and 90% points. Its count includes its share of the bonds, so a formally empty shell has one too.", "Energies are from the Fermi level, and states are counted down to −12 eV, or −17 for Ti 3d, Ga 4s and Ga 4p. A shell may have gaps between its marks, so its centre is a mean and needn't be a level. Weight in a distant band can pull a mark far out, and the centre too.", "Densities of states are of both spins, and are converged to about 5%, except beside narrow peaks and in dips. Those at the Fermi level are averaged over about 0.1 eV, so beside a steep edge they take in its tail.", "The rest of the states lies in shells that aren't named, such as most elements' outer s, or in no orbital, as between the atoms. Most metals' empty p shells aren't projected on, so their neighbours' counts and shares take in part of that weight.", "The remaining notes are on the crystal's structure and ground state.", "r²SCAN puts the magnetic metals Cr, Fe and Co too low in energy beside many of their compounds, so one that has been made can seem unstable, most of all where that element is among its competing phases.", "r²SCAN can give a metal moments that are too large, or that the real one lacks, and can choose the wrong order."], "structure": {"cell": {"a": 4.026, "c": 6.584}, "sites": [["Ti", "1a", 0, 0, 0], ["Fe", "1b", 0, 0, 0.5], ["Ga", "1c", 0.5, 0.5, 0], ["Ga", "4i", 0, 0.5, 0.2951]], "relaxed_in": "r²SCAN", "starting_structure": "a calculated one from the Alexandria database"}, "values": {"filled_shells": {"Ti 3d": {"electrons_per_atom": 3.0, "centre_eV": -2.19, "lower_mark_eV": -5.8, "upper_mark_eV": -0.4}, "Fe 3d": {"electrons_per_atom": 7.0, "centre_eV": -2.37, "lower_mark_eV": -4.3, "upper_mark_eV": -0.8}, "Ga 4s": {"electrons_per_atom": 1.1, "centre_eV": -7.14, "lower_mark_eV": -10.7, "upper_mark_eV": -3.0}, "Ga 4p": {"electrons_per_atom": 2.1, "centre_eV": -4.39, "lower_mark_eV": -9.3, "upper_mark_eV": -1.3}}, "states_at_the_fermi_level_per_eV_per_atom": 0.35, "mean_states_per_eV_per_atom_in_ranges_from_the_fermi_level": {"−1.5 to 0 eV": 0.48, "−0.3 to 0 eV": 0.34, "0 to 0.3 eV": 0.41, "0 to 1.5 eV": 0.66}, "shares_at_the_fermi_level_percent": {"Ti 3d": 32, "Fe 3d": 30, "Ga 4p": 30, "Ga 4s": 5, "the rest": 3}, "states_at_the_fermi_level_per_eV_per_atom_of_its_element": {"Ti 3d": 0.79, "Fe 3d": 0.75, "Ga 4s": 0.024, "Ga 4p": 0.15}}, "ground_state": {"method": "r²SCAN", "program": "our DFT code", "energy_above_hull_meV_per_atom": 30, "magnetic_order": "antiferromagnetic"}, "notes_on_the_results": {"notes": ["Within 1.5 eV of the Fermi level the density of states, per eV and atom and averaged over about 0.1 eV, is highest (0.96) at +0.95 eV. Within 1.5 eV of the Fermi level it is lowest (0.23) at −0.45 eV."]}, "run_times": {"this_property": ["Our DFT code, r²SCAN single point with density of states (14 atoms, 7×7×7 k-mesh, 13×13×13 k-mesh for the density of states, spin-polarised): 82 s on 16 vCPUs (AMD EPYC)."]}}